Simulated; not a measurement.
{"formula": "Y6SnSe4", "space_group": "Cmcm", "property": "Bader charges", "method": {"name": "r²SCAN+rVV10, with Bader's analysis of the density", "program": "our DFT code", "known_error": "In our tests on over 100 crystals, our DFT code's and VASP's mean charges of an element differed by 0.01 e in the median, and by about 0.3 e at most, in perchlorates, where our DFT code's match a calculation with all the electrons."}, "notes": ["Sites are numbered by element in the order of the structure's list, and are given only where an element's atoms differ by 0.05 e or more.", "A Bader charge is not an oxidation state: in a salt it's usually smaller, and in an alloy it also counts how the atoms share the space.", "Our own script averages the atoms' charges, and gives any maximum of the density on a bond between two like atoms of a non-metal or metalloid to those atoms.", "Electrons between the atoms, as in an electride, count as an atom's unless the density has a maximum there.", "The values leave out spin–orbit coupling."], "caution": "The crystal's structure or ground state is in some doubt; see the notes after the results.", "values": {"mean_charges_e": {"Y": 1.5, "Sn": -2.39, "Se": -1.66}, "charges_of_unlike_sites_e": {"Y1": 1.74, "Y2": 1.41, "Y3": 1.62, "Y4": 1.32, "Se1": -1.7, "Se2": -1.61}, "mean_basin_volumes_Å3": {"Y": 18.4, "Sn": 44.5, "Se": 31.2}}, "structure": {"cell": {"a": 4.124, "b": 13.2, "c": 20.532}, "sites": [["Y", "4a", 0, 0, 0], ["Y", "4c", 0, 0.1614, 0.25], ["Y", "8f", 0, 0.2667, 0.5959], ["Y", "8f", 0, 0.4516, 0.1639], ["Sn", "4c", 0, 0.8322, 0.25], ["Se", "8f", 0, 0.0894, 0.1229], ["Se", "8f", 0, 0.3588, 0.0369]], "relaxed_in": "r²SCAN+rVV10", "starting_structure": "a calculated one from the Alexandria database"}, "ground_state": {"method": "r²SCAN+rVV10", "program": "our DFT code", "energy_above_hull_meV_per_atom": 8, "magnetic_order": "ferromagnetic", "kind_of_order_is_decided_in_this_method": false}, "notes_on_the_results": {"notes": ["The remaining notes are on the crystal's structure and ground state.", "The magnetic order is undecided, since the lowest states are too close to rank with confidence. DFT often gives a metal weak moments that the real one lacks, so this one's may not be real."]}, "run_times": {"this_property": ["Our DFT code, r²SCAN+rVV10 single point with Bader charges (22 atoms, 160 k-points, spin-polarised): 1.8 min on 16 vCPUs (AMD EPYC)."]}}